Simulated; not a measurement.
{"formula": "Rb2Sc2Sb2O", "space_group": "I4/mmm", "property": "effective masses", "method": {"name": "r²SCAN+rVV10 without spin–orbit coupling or phonons, as the bare bands' conductivity masses, averaged over each edge's carriers at 300 K", "program": "The DFT code and BoltzTraP2 26.3.1", "known_error": "Our tests don't cover masses that fail their checks, or that are from a gap under 0.1 eV."}, "notes": ["Values are capped at 50 mₑ. A heavier mass is only rough, and the interpolation's noise can make it far too light."], "caution": "Some of these results are doubtful; see the notes after them.", "values": {"electron_mass_mₑ": null, "hole_mass_mₑ": null}, "structure": {"cell": {"a": 4.508, "c": 18.778}, "sites": [["Rb", "4e", 0, 0, 0.1827], ["Sc", "4c", 0, 0.5, 0], ["Sb", "4e", 0, 0, 0.3949], ["O", "2a", 0, 0, 0]], "relaxed_in": "r²SCAN+rVV10", "starting_structure": "a calculated one from the Alexandria database"}, "ground_state": {"method": "r²SCAN+rVV10", "program": "dft", "energy_above_hull_meV_per_atom": 38, "magnetic_order": "none"}, "notes_on_the_results": {"notes": ["Carrier masses, by BoltzTraP2 on the DFT code's bands in r²SCAN+rVV10 without spin–orbit coupling, whose gap is 0.07 eV. They are averaged over the carriers in all of a band edge's valleys at 300 K, with one relaxation time. Below, k is in the reciprocal axes of the conventional cell. The figures in these notes are only a guide, and aren't given as values.", "Electrons, whose edge lies at Γ: 0.13 mₑ in the ab plane and 190 along c, with a harmonic mean of 0.19. Their band comes within 0.02 eV of that edge at the zone-boundary point k = (0, 0, 1), where the gap counts as direct. Their density-of-states mass, with all bands and valleys, is 0.59 mₑ. At the edge's own wavevector, the next band lies 0.81 eV higher. Among the states within 0.1 eV of the edge, that vertical distance falls to about 0.72 eV.", "Holes, whose edge lies at the zone-boundary point k = (0, 0, 1): 0.13 mₑ in the ab plane and 8.65 along c, with a harmonic mean of 0.19. Their density-of-states mass, with all bands and valleys, is 0.64 mₑ. Two bands meet at the edge, to within 5 meV.", "With a gap under 0.1 eV the masses are unsure, since a slight error in the levels could close it, or change a light mass greatly.", "The remaining notes are on the crystal's structure and ground state.", "In r²SCAN+rVV10, a gap as narrow as this crystal's is often half the real one, or less."]}, "run_times": {"this_property": ["r²SCAN+rVV10 single point with band energies, 2 runs (7 atoms, 243 k-points): 11 s (bands at 30 k-points) and 14 s (bands at 1 k-point) on 4 vCPUs (Intel Xeon).", "r²SCAN+rVV10 single point with band energies, 5 runs (7 atoms, 243 k-points): from 6 s (bands at 93 k-points) to 12 s (bands at 320 k-points) on 16 vCPUs (Intel Xeon), summing to 39 s.", "BoltzTraP2, band interpolation and Boltzmann transport (7 atoms, 4 bands, 540 irreducible k-points): 10 s on 4 vCPUs (AMD EPYC).", "Together these used 13 vCPU-minutes."]}}